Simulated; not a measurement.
{"formula": "SrCa4Te5", "space_group": "I4/mmm", "property": "Seebeck coefficient against doping and temperature", "of": {"carriers": "holes"}, "method": {"name": "Boltzmann equation at a constant relaxation time, on HSE06's bands with spin–orbit coupling, as our own script fitted them to its levels and r²SCAN's", "program": "The DFT code and BoltzTraP2 26.3.1", "known_error": "In our only tests with gaps over 1 eV in r²SCAN, on three oxides and TiCoSb, whose gaps reach 2.2 eV, it fell short of all 14 measured coefficients, typically by a third. Our checks add no k-points between the lines that a note describes, so a value can occasionally be off by several times what they show, above all where many bands cross near an edge, as in a supercell."}, "notes": ["Each mass is that of one parabolic band with as many holes and the same conductivity or Seebeck coefficient.", "The values without an axis are for grains of all orientations side by side.", "While one sign of carrier conducts, the coefficient depends on how the relaxation time changes with energy, and not on its length. The second set of values has scattering in proportion to the density of states, which in doped crystals missed measurements by more, nearly always falling short, and sometimes had the wrong sign.", "The highest power factor is sought among the dopings of 10¹⁷ to 10²¹ per cm³ that give the coefficient the carriers' own sign, and leave the Fermi level within 0.5 eV of the gap.", "Doping only moves the Fermi level in the static crystal's bands, which is crude at 10²¹ per cm³. Phonon drag and polarons are left out, and whether the crystal can be so doped or so heated isn't calculated.", "The remaining notes are on the crystal's structure and ground state.", "The gap in r²SCAN+rVV10 is typically 20 to 30% too narrow, by our tests.", "With spin–orbit coupling a gap in r²SCAN+rVV10 is usually too narrow, so it needn't be nearer the real one than the gap without."], "values": {"net_doping_per_cm3": [1e+18, 1e+19, 1e+20, 1e+21], "seebeck_coefficient_microvolt_per_K": {"300 K": [447, 254, 91, 24], "600 K": [536, 339, 156, 47], "900 K": [589, 392, 202, 70]}, "seebeck_coefficient_with_scattering_by_density_of_states_microvolt_per_K": {"300 K": [388, 203, 58, 5], "600 K": [482, 287, 110, 10], "900 K": [533, 336, 148, 19]}, "seebeck_coefficient_by_axis_microvolt_per_K": {"a": {"300 K": [446, 254, 93, 24], "600 K": [539, 342, 159, 47], "900 K": [594, 396, 207, 71]}, "c": {"300 K": [450, 255, 87, 25], "600 K": [531, 333, 147, 46], "900 K": [579, 382, 191, 69]}}, "conductivity_over_relaxation_time_1e18_per_ohm_m_s": {"300 K": [0.057, 0.57, 5.4, 34], "600 K": [0.053, 0.53, 5.0, 34], "900 K": [0.048, 0.48, 4.6, 33]}, "conductivity_over_relaxation_time_by_axis_1e18_per_ohm_m_s": {"a": {"300 K": [0.058, 0.58, 5.5, 38], "600 K": [0.054, 0.54, 5.2, 38], "900 K": [0.05, 0.5, 4.8, 36]}, "c": {"300 K": [0.054, 0.55, 5.2, 26], "600 K": [0.05, 0.5, 4.6, 26], "900 K": [0.044, 0.44, 4.1, 25]}}, "undoped_seebeck_coefficient_microvolt_per_K": {"900 K": -287}, "undoped_seebeck_coefficient_with_scattering_by_density_of_states_microvolt_per_K": {"900 K": null}, "undoped_seebeck_coefficient_by_axis_microvolt_per_K": {"a": {"900 K": -300}, "c": {"900 K": null}}, "undoped_conductivity_over_relaxation_time_1e18_per_ohm_m_s": {"900 K": 2.9e-05}, "undoped_conductivity_over_relaxation_time_by_axis_1e18_per_ohm_m_s": {"a": {"900 K": 3e-05}, "c": {"900 K": 2.5e-05}}, "undoped_carriers_of_each_sign_per_cm3": {"900 K": 230000000000000.0}, "fermi_level_below_the_valence_band_top_eV": {"300 K": [-0.06, 0.0, 0.11, 0.43], "600 K": [-0.19, -0.07, 0.08, 0.42], "900 K": [-0.34, -0.16, 0.05, 0.4]}, "conductivity_mass_in_electron_masses": {"300 K": [0.49, 0.5, 0.53, 0.82], "600 K": [0.53, 0.54, 0.57, 0.84], "900 K": [0.58, 0.59, 0.62, 0.87]}, "seebeck_mass_in_electron_masses": {"300 K": [0.7, 0.7, 0.69, 0.8], "600 K": [0.7, 0.7, 0.69, 0.79], "900 K": [0.7, 0.7, 0.7, 0.8]}, "highest_power_factor_over_relaxation_time_1e10_W_per_m_K2_s": {"300 K": 5.0, "600 K": 12, "900 K": 20}, "doping_at_that_power_factor_per_cm3": {"300 K": 4e+19, "600 K": 1e+20, "900 K": 2e+20}, "seebeck_coefficient_at_that_power_factor_microvolt_per_K": {"300 K": 141, "600 K": 150, "900 K": 150}, "gap_of_these_bands_eV": 2.0}, "structure": {"cell": {"a": 4.542, "c": 32.041}, "sites": [["Sr", "2a", 0, 0, 0], ["Ca", "4e", 0, 0, 0.2011], ["Ca", "4e", 0, 0, 0.3987], ["Te", "2b", 0, 0, 0.5], ["Te", "4e", 0, 0, 0.1026], ["Te", "4e", 0, 0, 0.2997]], "relaxed_in": "r²SCAN+rVV10", "starting_structure": "a calculated one from the Alexandria database"}, "ground_state": {"method": "r²SCAN+rVV10", "program": "dft", "energy_above_hull_meV_per_atom": 11, "magnetic_order": "none"}, "notes_on_the_results": {"notes": ["The bands are r²SCAN's, corrected by a fit to HSE06's own levels at 36 k-points. Near the edges the fit misses a point that is left out of it by about 2 meV, on average.", "The bands have a gap of 2.00 eV, against a gap of 1.67 eV in r²SCAN with spin–orbit coupling.", "The sums count the calculated bands' states within 1.2 eV of the band edges, with BoltzTraP2's limit on the Fermi function's argument (fd._FD_XMAX) set to 60. For the second set, our script finds the mean squared velocity at each energy in bins of 0.005 meV, on up to eight randomly shifted k-meshes.", "BoltzTraP2 interpolated the bands from 464 k-points that symmetry leaves distinct, and misses further points near the edges by about 1 meV. The crystal's lattice planes lie up to 16.0 Å apart, so each k-point near a band edge was put on a line of 16 across the zone, at right angles to those planes. As a check, the sums were repeated with lines of half as many, and with a Fourier series that is smoother from one line to the next, each time with other random shifts. That changes the given tables of Seebeck coefficients and conductivities by 3% or less, with a coefficient's size taken as at least 86 μV/K and at most 500. Any that it changes by over 5%, or doesn't give, is null, as is an axis's coefficient wherever its conductivity is. So is any mass or power factor that rests on one, or itself changes by over 10%, or whose best doping isn't settled.", "The undoped values hang on the gap, and the coefficient above all on the assumption that electrons and holes have the same relaxation time. At 900 K they hold only for a perfect crystal, since a real one's defects can outnumber so few carriers. At 300 and 600 K so few carriers cross the gap that they aren't given."]}, "run_times": {"this_property": ["r²SCAN single point, 2 runs (10 atoms): 8 s (25 k-points) and 13 s (128 k-points) on 4 vCPUs (AMD EPYC).", "r²SCAN single point with band energies, 3 runs (10 atoms, 25 k-points): from 10 s (bands at 6 k-points) to 19 s (bands at 49 k-points) on 4 vCPUs (AMD EPYC), summing to 42 s.", "r²SCAN+SOC single point with band energies, 4 runs (10 atoms, 25 k-points): from 17 s (bands at 21 k-points) to 64 s (bands at 73 k-points) on 16 vCPUs, summing to 2.0 min.", "r²SCAN+SOC single point with band energies, 2 runs (10 atoms, 25 k-points): 30 s (bands at 4 k-points) and 39 s (bands at 6 k-points) on 4 vCPUs (Intel Xeon).", "Gaussian-process model of a hybrid's correction to the bands, 3 runs: 1 to 2 s each on 4 vCPUs (AMD EPYC), summing to 4 s.", "HSE06+SOC single point with band energies, 3 runs (10 atoms, 25 k-points, light settings): from 43 s to 2.2 min (both of those: bands at 9 k-points) on 32 vCPUs, summing to 3.8 min.", "r²SCAN+SOC single point with band energies, 3 runs (10 atoms, 25 k-points, bands at 107 k-points): 88 to 98 s each on 16 vCPUs (Intel Xeon), summing to 4.7 min.", "BoltzTraP2, band interpolation and Boltzmann transport, 3 runs (10 atoms, 13 bands): from 20 s to 23 s (both of those: 464 irreducible k-points) on 4 vCPUs (AMD EPYC), summing to 64 s.", "Together these used 4.0 vCPU-hours."]}}